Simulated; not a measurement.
{"formula": "CsCdPuSe3", "space_group": "Cmcm", "property": "magnetic ground state among collinear orders", "method": {"name": "r²SCAN+rVV10", "program": "dft", "known_error": "On compounds of Ce, Yb and the actinides in our tests, it told rightly whether a magnet has a net moment or is an antiferromagnet in 29 of 41, and gave moments to 30 of 43 that have no magnetic order."}, "notes": ["The moments are spins alone, and a site's is that within a sphere whose radius is about 0.4 of its atom's shortest bond.", "A label such as Se1 counts that element's sites, in the structure's order.", "The values with spin–orbit coupling rest on a further run, with no atom moved and the spins started along c. All the others leave it out. A small change in an actinide's spin doesn't show that the coupling matters little.", "A partly filled 5f shell has several states in r²SCAN, and a calculation can end in one that is up to 0.1 eV per atom above the lowest, with another gap and another ranking of the magnetic orders.", "The moments on plutonium are the spins alone, without the orbital moment, which opposes the spin and is usually as large or larger. The real moments on plutonium, and their order, may be quite different, or they may vanish. With five 5f electrons plutonium's real moment is about 1 μB at most, and with six it is zero, so a larger spin here doesn't mean a larger real moment.", "r²SCAN puts the filled 5f levels of plutonium too high and the empty ones too low, so the real gap may be much wider than r²SCAN's."], "caution": "Some of these results are doubtful; see the notes after them.", "values": {"magnetic_order": "ferromagnetic", "kind_of_order_is_decided_in_this_method": false, "net_moment_μB_per_formula_unit": 5.0, "magnetisation_T": 0.3, "site_moments_μB": {"Pu": 4.86, "Se1": -0.03, "Se2": -0.05}, "with_spin_orbit": {"sizes_of_spin_moments_μB": {"Pu": 4.69}, "net_spin_moment_μB_per_formula_unit": 4.86}, "without_it_on_the_same_k_points": {"sizes_of_spin_moments_μB": {"Pu": 4.86}, "net_spin_moment_μB_per_formula_unit": 5.0}}, "structure": {"cell": {"a": 4.336, "b": 15.725, "c": 11.283}, "sites": [["Cs", "4c", 0, 0.257, 0.25], ["Cd", "4c", 0, 0.5413, 0.25], ["Pu", "4a", 0, 0, 0], ["Se", "4c", 0, 0.9393, 0.25], ["Se", "8f", 0, 0.3778, 0.5489]], "relaxed_in": "r²SCAN+rVV10", "starting_structure": "a calculated one from the Open Quantum Materials Database"}, "ground_state": {"method": "r²SCAN+rVV10", "program": "dft", "energy_above_hull_meV_per_atom": 0}, "notes_on_the_results": {"notes": ["By their coarse meshes of k-points, the list's energies can be several meV off.", "The magnetic order is undecided, since the lowest states are too close to rank with confidence. One of them has opposed spins and no net moment, and the values are for another. The pairs that Se bridges at over 140° are Pu–Se–Pu at 5.64 Å (143°).", "This is the lowest state found from ten collinear starts. The list's distances and energies, per Pu, are from rougher runs with fewer k-points, on the structure relaxed from parallel spins. With the full k-points, and relaxed only where that promised a gain, the best other state lies within 0.1 meV per Pu of it. In the rougher runs, an opposed order at +2.7 meV per Pu has a gap in r²SCAN+rVV10 that is 0.17 eV wider than parallel spins'. The list leaves out further states, from +5.4 up."]}}